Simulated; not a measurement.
{"formula": "CsTl2MoCl8", "space_group": "P2/m", "property": "refractive index and optical absorption", "method": {"name": "r²SCAN+U+rVV10 by independent particles, moved to HSE06's gap, without excitons, local fields, phonons or spin–orbit coupling", "program": "dft", "known_error": "We have no test on magnets, and in our tests on 54 other crystals with direct gaps over 1.2 eV, it missed the refractive index measured below the gap by 3% on average."}, "notes": ["In a magnet one shift for all transitions is crude, and those within an ion's own shell, which colour many such crystals, are missing. With Tl, spin–orbit coupling could lower the edge by anything from almost nothing to about 1.2 eV, and no value from this spectrum is corrected for that. If p, d or f levels of Tl form a band edge, spin–orbit coupling mixes them, which can brighten a weak or forbidden transition, though not one that parity forbids, and can shrink the spread between polarisations.", "Spin–orbit coupling, which is left out, may change the gap and this spectrum.", "The onsets share the error of HSE06's gap. In our one test on a magnet of a 4d or 5d metal HSE06's gap was about 2 eV wider than the measured one, and in 44 magnetic insulators of 3d metals it missed by 0.7 eV on average.", "The remaining notes are on the crystal's structure and ground state.", "r²SCAN+U+rVV10 can choose the wrong magnetic order, or give one to a crystal that really has none."], "caution": "Some of these results are doubtful; see the notes after them.", "values": {"refractive_index_at_long_wavelengths": 3.06, "electronic_permittivity": 9.35, "refractive_index_at_589_nm": 1.83, "refractive_index_at_589_nm_by_polarisation": {"along b": 1.54, "nearly perpendicular to the ab plane": 1.6, "at 5° from a": 2.3}, "birefringence_at_long_wavelengths": 1.55, "birefringence_at_589_nm": 0.766, "abbe_number": null, "onset_of_direct_absorption_at_1_per_μm_eV": 0.48, "onset_above_band_gap_eV": 0.01, "onset_of_direct_absorption_at_10_per_μm_eV": 0.73, "direct_absorption_at_589_nm_per_μm": 13, "efficiency_of_an_ideal_solar_cell_0.5_μm_thick_by_direct_absorption_percent": 13.6}, "structure": {"cell": {"a": 5.915, "b": 9.195, "c": 7.058, "beta": 116.31}, "sites": [["Cs", "1a", 0, 0, 0], ["Tl", "2l", 0.5, 0.2489, 0.5], ["Mo", "1b", 0, 0.5, 0], ["Cl", "2m", 0.3642, 0, 0.6673], ["Cl", "2n", 0.4525, 0.5, 0.2156], ["Cl", "4o", 0.0253, 0.3138, 0.7636]], "relaxed_in": "r²SCAN+U+rVV10 (U = 2.7 eV on Mo)", "starting_structure": "a calculated one from the Alexandria database"}, "ground_state": {"method": "r²SCAN+U+rVV10", "program": "dft", "energy_above_hull_meV_per_atom": 114, "magnetic_order": "antiferromagnetic"}, "notes_on_the_results": {"notes": ["Every transition is moved up by 0.11 eV, which makes the least direct gap 0.48 eV, as in HSE06. That is also its band gap.", "The transition across r²SCAN+U+rVV10's least direct gap is weak: its Kane energy 2|p|²/m is 0.24 eV, as a mean over polarisations. No transition at that point up to 3.0 eV higher has a mean Kane energy of 1 eV.", "Some polarisation reaches 1 per μm at 0.48 eV, and at 0.88 eV all of them do, a spread of 0.39 eV. The first polarisation lies along b and the last at 24° from a, 90° apart.", "Up to 7 eV, the mean ε₂, smoothed by 0.1 eV, has peaks of 8.2 at 0.6 eV, 2.2 at 2.0 eV and 1.9 at 3.7 eV.", "Light of 589 nm lies above the direct gap, so the index there is the real part of a complex one, which we haven't tested and which can change fast with the wavelength. The mean index rises by 0.0265 from 656 to 486 nm, for an Abbe number of 31.2, which doesn't count, since the crystal absorbs at or near those wavelengths.", "Sunlight (AM1.5G) offers 66.8 mA/cm² above the band gap of 0.48 eV, of which a film 500 nm thick on a mirror, with no reflection at its front, absorbs 66.8. With only the radiative loss of a perfect absorber with that gap, a film's efficiency would be 13.6%.", "Where absorption is strong near so narrow a direct gap, a small error in that gap changes the index greatly, even at long wavelengths. So the index, the permittivity and any birefringence may be far off.", "The remaining notes are on the crystal's structure and ground state.", "The gap in r²SCAN+U+rVV10 may be too narrow, but a U on Mo or W can also open a gap in a crystal that is really a metal."]}, "run_times": {"this_property": ["HSE06 single point with band energies, 3 runs (24 atoms, 12 k-points, bands at 8 k-points, spin-polarised): 76 to 81 s each on 32 vCPUs (Intel Xeon), summing to 3.9 min.", "PBEsol+U single point, 6 runs (24 atoms, 4 k-points, spin-polarised): 15 to 19 s each on 4 vCPUs (Intel Xeon), summing to 1.7 min.", "PBEsol+U search for the lowest filling of the orbitals (24 atoms, 4 k-points, spin-polarised, light settings): 26 s on 4 vCPUs (Intel Xeon).", "r²SCAN+U+rVV10 single point with independent-particle optics (24 atoms, 60 k-points, 237 bands, k·p interpolation between the k-points, spin-polarised): 3.1 min on 16 vCPUs (Intel Xeon).", "r²SCAN+U+rVV10 single point with independent-particle optics (24 atoms, 60 k-points, 1 k-point for the optics, 41 empty bands, spin-polarised): 64 s on 16 vCPUs (Intel Xeon).", "Together these used 3.4 vCPU-hours."]}}